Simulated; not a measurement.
{"material": "amorphous SiO₂/largely crystalline HfO₂ with an oxide layer of 75% Ca and 25% Ra", "family": "dipole layers between amorphous silica and largely crystalline hafnia", "design": {"dopant": "Ca", "codopant": "Ra", "share": 25}, "added_cations_1e14_per_cm2": {"Ca": 5.44, "Ra": 1.81}, "method": "Learned potentials made this structure. NEP89 quenched the two films, and PET-MAD relaxed them, and then, with every mass set to 25 u, melted the middle of the stack at 5000 K, held it at 3200 K for 4.5 ps, cooled it to 1400 K in 9 ps and then to 100 K, and relaxed it. r²SCAN at 500 eV (PAW, Γ point, dipole correction) then relaxed it for up to 12 steps, towards 0.12 eV/Å. Atoms tagged 0 stayed where the potentials put them, and those tagged 2 moved as one body. The undoped stacks' and crystalline oxides' values were calculated beforehand in the DFT code, with the same PAW files. A threshold shift is the vacuum step of a blank, which is the same stack with a layer of HfO₂, less this stack's.", "check_against_measurements": "This method missed its check: for six elements, differences between mean shifts were 0.32 V off, where 0.25 was allowed and predicting no change gives 0.44. That supports a large change's direction, and not its size. The other quantities are unchecked. No measured shift was compared for Ca. No measured shift was compared for Ra.", "limits": "There is no silicon channel, gate metal or fixed charge, and the layer was put at the interface by hand. The potentials have no explicit long-range electrostatics. PET-MAD's energies favour large dipoles more than r²SCAN's do, so it probably exaggerates differences between layers. The slab's free faces can set its gap. The melt's height is fixed by an assumed volume for each oxide, which the added thickness mostly repeats.", "note": "This is one small glass. Its step scatters from glass to glass by 0.6 to 1.2 V, depending on the layer, so only the mean of many is a prediction. A state's shares are as the DFT code divides it among the atoms, and another division would give other shares.", "zero_of_the_shifts": "The blank only adds HfO₂ to HfO₂, which should shift nothing, yet its vacuum step lies 0.26 ± 0.05 V from that of the stack with no layer, for an unknown cause. So the zero of these shifts is unsure by about that much, and those from the blank were mostly more negative than the measured ones.", "threshold_shift_of_all_cells_V": {"mean": -1.107, "standard_error": 0.083, "cells": 127, "mean_from_the_stack_with_no_layer": -0.846}, "r2SCAN": {"vacuum_step_hafnia_less_silica_eV": -0.147, "slab_gap_eV": 3.967, "highest_filled_state_shares": {"Si": 0.0, "O": 0.95, "Hf": 0.03, "Ca": 0.02, "Ra": 0.0}, "lowest_empty_state_shares": {"Si": 0.06, "O": 0.53, "Hf": 0.32, "Ca": 0.05, "Ra": 0.04}, "threshold_shift_V": -1.995, "largest_force_left_eV_per_angstrom": 0.091, "dopants": {"Ca": {"effective_coordination_number": 4.42, "oxygen_bond_angstrom": 2.346, "share_of_its_oxygens_on_Si": 0.73, "share_of_its_oxygens_on_Hf": 0.5}, "Ra": {"effective_coordination_number": 7.09, "oxygen_bond_angstrom": 2.885, "share_of_its_oxygens_on_Si": 0.29, "share_of_its_oxygens_on_Hf": 0.79}}, "Si_O_Si_bridges": 41, "oxygens_on_one_Si": 15, "O_O_bonds": 0}, "structure_from_the_learned_potentials": {"cell_angstrom": [10.5, 10.5, 29.0], "elements": "Si Si O O O Si O Si Si O O Si O O Si O O O O O O Si O O Si Si Si Si O O O Si O O O O Si O Si O O O O O Si O O O Si O O Si O Si O O Si O O O Si O Si O O O O O Si O Si O Hf O Hf O O O O O O O O O Hf Hf Hf Hf O O O O O O O Hf Hf Hf O O O O O Hf Hf O O O O Hf O Hf O O O Hf O Hf Hf O Hf O O Hf O O O O Hf Hf Hf O Hf O O O O O Hf O Hf O O O Ca O Ra Ca Ca Ca Ra O Ca O O O O O Ca O", "tags": "1101001110111000010010110100001001100010000000110111110001011111001110111111111111212121212221121122212222212222121221221212122121211121211112221111111111111111", "positions_angstrom": [[6.299, 3.667, 14.671], [5.758, 7.552, 9.474], [6.332, 1.3, 5.183], [6.732, 2.678, 10.927], [5.314, 8.679, 8.391], [4.929, 1.329, 6.037], [5.643, 3.591, 13.098], [7.986, 3.636, 10.524], [3.888, 0.133, 11.492], [9.841, 3.925, 6.91], [7.911, 5.03, 11.404], [1.401, 0.193, 13.094], [6.185, 7.908, 13.757], [1.359, 10.039, 5.43], [8.41, 9.022, 7.377], [3.289, 8.158, 5.61], [5.456, 6.79, 6.406], [9.804, 6.419, 12.823], [3.045, 9.826, 7.623], [9.927, 9.384, 6.948], [4.546, 6.621, 10.03], [8.284, 3.799, 7.372], [1.533, 3.154, 11.337], [4.586, 9.433, 12.291], [10.483, 0.13, 6.075], [9.347, 5.983, 11.378], [7.74, 1.018, 5.958], [6.879, 6.454, 7.101], [4.402, 2.863, 6.117], [0.426, 1.409, 6.945], [2.037, 1.005, 14.376], [3.821, 6.833, 6.389], [3.861, 0.31, 5.347], [4.235, 3.721, 10.901], [5.374, 2.719, 15.592], [8.003, 7.577, 6.772], [0.567, 2.962, 7.336], [3.082, 6.84, 7.868], [0.224, 3.419, 10.434], [7.867, 2.301, 6.944], [8.279, 9.181, 8.969], [9.19, 0.723, 5.204], [6.716, 6.516, 8.72], [3.444, 5.372, 5.763], [4.472, 10.071, 8.396], [1.948, 3.514, 6.762], [1.571, 9.108, 13.443], [4.667, 1.445, 12.082], [2.856, 9.693, 5.993], [10.341, 4.988, 10.57], [9.299, 2.732, 10.979], [3.48, 5.807, 9.061], [6.604, 8.088, 10.729], [9.088, 3.267, 15.65], [8.104, 3.951, 8.964], [0.556, 2.949, 8.955], [3.469, 4.04, 6.712], [4.194, 0.008, 9.917], [7.447, 10.14, 6.739], [10.33, 0.47, 13.086], [5.31, 2.844, 11.708], [6.538, 0.025, 13.979], [2.743, 4.278, 11.377], [2.834, 4.745, 12.88], [3.98, 4.497, 8.218], [5.157, 0.792, 7.571], [2.406, 5.329, 10.163], [2.319, 0.406, 11.743], [5.444, 9.343, 13.715], [7.414, 4.981, 6.676], [8.191, 8.587, 10.488], [9.077, 7.228, 10.408], [9.448, 5.568, 17.403], [2.49, 4.564, 15.747], [7.557, 6.438, 19.75], [3.004, 8.058, 17.069], [5.104, 9.911, 18.251], [0.922, 9.637, 18.886], [3.002, 8.151, 19.959], [0.149, 7.198, 17.478], [4.288, 9.313, 14.881], [8.948, 8.115, 19.906], [2.417, 9.558, 23.808], [6.095, 8.069, 20.053], [2.414, 2.874, 22.283], [2.288, 9.032, 15.406], [5.914, 8.123, 22.288], [0.547, 1.04, 16.05], [4.165, 6.72, 21.802], [0.094, 9.599, 15.862], [9.416, 9.555, 23.813], [7.664, 9.242, 21.996], [2.414, 1.498, 23.755], [0.84, 4.75, 17.91], [9.13, 0.207, 19.257], [4.167, 0.209, 23.38], [2.114, 6.109, 16.905], [0.864, 1.059, 19.723], [2.415, 6.749, 23.758], [0.665, 9.242, 21.992], [0.668, 6.721, 21.801], [9.734, 2.795, 20.096], [0.665, 3.992, 21.99], [5.915, 2.875, 22.283], [7.666, 0.208, 23.381], [2.413, 4.307, 23.809], [7.663, 6.722, 21.802], [1.925, 2.928, 20.128], [4.164, 1.471, 21.799], [7.665, 5.458, 23.381], [0.667, 1.47, 21.797], [9.415, 2.874, 22.282], [9.277, 5.335, 19.533], [5.916, 4.303, 23.812], [7.819, 6.657, 17.75], [4.165, 5.458, 23.383], [7.666, 1.47, 21.798], [4.102, 6.457, 19.732], [0.666, 5.458, 23.38], [9.416, 6.745, 23.755], [9.731, 8.861, 18.215], [4.165, 3.992, 21.994], [2.482, 5.434, 20.073], [9.415, 8.124, 22.287], [1.627, 7.089, 15.173], [4.168, 9.245, 21.991], [9.415, 1.494, 23.751], [8.501, 3.675, 17.224], [2.416, 8.125, 22.285], [3.071, 9.57, 18.514], [0.666, 0.209, 23.379], [2.808, 0.742, 19.523], [8.743, 2.028, 18.464], [6.824, 1.447, 18.624], [5.914, 9.552, 23.817], [9.469, 4.953, 15.47], [9.416, 4.305, 23.81], [2.372, 0.141, 16.769], [6.88, 9.901, 19.172], [0.411, 1.826, 17.916], [0.727, 4.575, 19.9], [5.916, 1.492, 23.75], [7.666, 3.992, 21.993], [5.912, 6.744, 23.758], [5.993, 6.087, 12.687], [3.927, 5.778, 17.821], [4.058, 2.919, 18.448], [8.273, 1.004, 12.673], [0.859, 5.204, 14.132], [9.866, 8.619, 13.649], [5.715, 7.264, 16.368], [8.882, 1.486, 16.338], [3.289, 3.001, 14.493], [7.72, 9.363, 17.507], [8.571, 9.498, 11.712], [0.043, 2.783, 15.036], [6.254, 5.244, 14.828], [5.872, 5.363, 19.752], [6.653, 0.73, 16.164], [7.815, 3.024, 14.543]]}, "structure_after_r2SCAN": {"cell_angstrom": [10.5, 10.5, 29.0], "elements": "Si Si O O O Si O Si Si O O Si O O Si O O O O O O Si O O Si Si Si Si O O O Si O O O O Si O Si O O O O O Si O O O Si O O Si O Si O O Si O O O Si O Si O O O O O Si O Si O Hf O Hf O O O O O O O O O Hf Hf Hf Hf O O O O O O O Hf Hf Hf O O O O O Hf Hf O O O O Hf O Hf O O O Hf O Hf Hf O Hf O O Hf O O O O Hf Hf Hf O Hf O O O O O Hf O Hf O O O Ca O Ra Ca Ca Ca Ra O Ca O O O O O Ca O", "tags": "1101001110111000010010110100001001100010000000110111110001011111001110111111111111212121212221121122212222212222121221221212122121211121211112221111111111111111", "positions_angstrom": [[6.408, 3.697, 14.733], [5.776, 7.564, 9.485], [6.332, 1.3, 5.183], [6.782, 2.723, 10.953], [5.314, 8.679, 8.391], [4.929, 1.329, 6.037], [5.719, 3.592, 13.163], [8.036, 3.667, 10.54], [3.963, 0.164, 11.493], [9.841, 3.925, 6.91], [7.978, 5.06, 11.415], [1.498, 0.248, 13.07], [6.306, 7.978, 13.753], [1.359, 10.039, 5.43], [8.41, 9.022, 7.377], [3.289, 8.158, 5.61], [5.456, 6.79, 6.406], [9.922, 6.432, 12.802], [3.045, 9.826, 7.623], [9.927, 9.384, 6.948], [4.557, 6.642, 10.019], [8.284, 3.799, 7.372], [1.584, 3.176, 11.32], [4.683, 9.474, 12.28], [10.483, 0.13, 6.075], [9.412, 6.008, 11.374], [7.74, 1.018, 5.958], [6.879, 6.454, 7.101], [4.402, 2.863, 6.117], [0.426, 1.409, 6.945], [2.119, 1.082, 14.336], [3.821, 6.833, 6.389], [3.861, 0.31, 5.347], [4.303, 3.768, 10.94], [5.5, 2.749, 15.671], [8.003, 7.577, 6.772], [0.567, 2.962, 7.336], [3.082, 6.84, 7.868], [0.268, 3.445, 10.437], [7.867, 2.301, 6.944], [8.279, 9.181, 8.969], [9.19, 0.723, 5.204], [6.716, 6.516, 8.72], [3.444, 5.372, 5.763], [4.472, 10.071, 8.396], [1.948, 3.514, 6.762], [1.7, 9.166, 13.417], [4.734, 1.477, 12.069], [2.856, 9.693, 5.993], [10.375, 5.013, 10.521], [9.349, 2.764, 10.986], [3.497, 5.817, 9.072], [6.633, 8.103, 10.723], [9.199, 3.3, 15.707], [8.104, 3.951, 8.964], [0.556, 2.949, 8.955], [3.469, 4.04, 6.712], [4.24, 0.029, 9.907], [7.447, 10.14, 6.739], [10.425, 0.495, 13.025], [5.373, 2.886, 11.758], [6.616, 0.099, 13.978], [2.797, 4.293, 11.402], [2.885, 4.736, 12.91], [3.98, 4.497, 8.218], [5.157, 0.792, 7.571], [2.44, 5.341, 10.183], [2.395, 0.445, 11.705], [5.544, 9.396, 13.71], [7.414, 4.981, 6.676], [8.215, 8.603, 10.501], [9.108, 7.25, 10.411], [9.592, 5.612, 17.468], [2.607, 4.617, 15.771], [7.721, 6.45, 19.818], [3.133, 8.132, 17.049], [5.312, 9.932, 18.172], [1.115, 9.723, 18.934], [3.25, 8.248, 19.952], [0.282, 7.26, 17.487], [4.394, 9.385, 14.871], [9.188, 8.131, 20.0], [2.627, 9.632, 23.858], [6.315, 8.123, 20.092], [2.624, 2.948, 22.333], [2.402, 9.082, 15.398], [6.124, 8.197, 22.339], [0.674, 1.092, 16.066], [4.375, 6.793, 21.853], [0.25, 9.671, 15.775], [9.626, 9.628, 23.863], [7.874, 9.315, 22.046], [2.624, 1.572, 23.805], [1.004, 4.84, 17.963], [9.232, 0.231, 19.297], [4.377, 0.282, 23.43], [2.27, 6.166, 16.921], [1.128, 1.165, 19.758], [2.625, 6.822, 23.808], [0.875, 9.315, 22.043], [0.878, 6.794, 21.852], [9.945, 2.841, 20.14], [0.875, 4.065, 22.04], [6.125, 2.948, 22.333], [7.876, 0.281, 23.431], [2.623, 4.38, 23.86], [7.873, 6.795, 21.852], [2.142, 3.0, 20.167], [4.374, 1.544, 21.849], [7.875, 5.532, 23.432], [0.877, 1.543, 21.847], [9.625, 2.948, 22.333], [9.452, 5.368, 19.597], [6.126, 4.376, 23.862], [7.958, 6.66, 17.838], [4.375, 5.532, 23.434], [7.876, 1.544, 21.848], [4.278, 6.512, 19.777], [0.876, 5.531, 23.431], [9.626, 6.818, 23.806], [9.918, 8.892, 18.333], [4.375, 4.066, 22.045], [2.658, 5.518, 20.164], [9.625, 8.198, 22.337], [1.724, 7.132, 15.172], [4.378, 9.318, 22.042], [9.625, 1.568, 23.802], [8.648, 3.707, 17.29], [2.626, 8.198, 22.336], [3.265, 9.646, 18.487], [0.876, 0.282, 23.429], [3.053, 0.838, 19.47], [8.92, 2.064, 18.537], [6.977, 1.493, 18.661], [6.124, 9.626, 23.867], [9.569, 4.994, 15.527], [9.626, 4.378, 23.86], [2.496, 0.207, 16.744], [7.065, 9.944, 19.181], [0.539, 1.847, 17.956], [0.926, 4.629, 19.942], [6.126, 1.566, 23.8], [7.876, 4.066, 22.043], [6.122, 6.817, 23.808], [6.054, 6.105, 12.82], [4.069, 5.874, 17.873], [4.417, 3.051, 18.555], [8.351, 1.024, 12.717], [0.948, 5.226, 14.198], [10.029, 8.636, 13.654], [5.875, 7.428, 16.437], [9.01, 1.53, 16.373], [3.409, 3.031, 14.57], [7.932, 9.368, 17.547], [8.598, 9.534, 11.701], [0.155, 2.837, 15.069], [6.336, 5.269, 14.888], [6.036, 5.367, 19.847], [6.754, 0.744, 16.222], [7.926, 3.069, 14.593]]}, "run_times": ["melt and quench of 2 cells with the learned potential PET-MAD, 64 runs (160 atoms): 3,443 to 6,582 s each on 4 vCPUs (AMD EPYC, Intel Xeon).", "r²SCAN relaxation, 127 runs (160 atoms): 231 to 2,718 s each on 16 vCPUs (AMD EPYC, Intel Xeon).", "HSE06 single point, 4 runs (160 atoms): 812 to 946 s each on 16 vCPUs (Intel Xeon)."]}